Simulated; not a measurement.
{"formula": "ScTaCo2Sb2", "space_group": "Pmn2_1", "property": "effective masses", "method": {"name": "r²SCAN without spin–orbit coupling or phonons, as the bare bands' conductivity masses, averaged over each edge's carriers at 300 K", "program": "The DFT code and BoltzTraP2 26.3.1", "known_error": "We have no test on the edges of a gap that may lie between d levels, whose masses depend strongly on the functional."}, "notes": ["A carrier's mass is the harmonic mean over directions.", "The distance to the next band is the least at one k-point, among the states within 0.1 eV of the edge.", "Spin–orbit coupling on its heavy atoms can change the masses markedly.", "Values are capped at 50 mₑ. A heavier mass is only rough, and the interpolation's noise can make it far too light.", "Coordinates of k are in the reciprocal axes of the conventional cell.", "The remaining notes are on the crystal's structure and ground state.", "r²SCAN puts the magnetic metals Cr, Fe and Co too low in energy beside many of their compounds, so one that has been made can seem unstable, most of all where that element is among its competing phases."], "caution": "Some of these results are doubtful; see the notes after them.", "values": {"electron_mass_mₑ": 1.5, "electron_masses_by_direction_mₑ": {"along c": 1.1, "along a": 1.6, "along b": 2.0}, "electron_density_of_states_mass_mₑ": 3.0, "effective_density_of_conduction_states_at_300_K_per_cm3": 1.3e+20, "conduction_bottom_at": "zone-boundary point k = (0.5, 0, 0)", "distance_to_the_next_conduction_band_eV": 0.0, "hole_mass_mₑ": 1.1, "hole_masses_by_direction_mₑ": {"along a": 0.56, "along c": 1.1, "along b": "over 50"}, "hole_density_of_states_mass_mₑ": 2.1, "effective_density_of_valence_states_at_300_K_per_cm3": 7.8e+19, "valence_top_at": "zone-boundary point k = (0, 0.5, 0)", "distance_to_the_next_valence_band_eV": 0.15}, "structure": {"cell": {"a": 4.22, "b": 8.455, "c": 5.975}, "sites": [["Sc", "2a", 0, 0.1231, 0], ["Ta", "2a", 0, 0.6246, 0.0157], ["Co", "2a", 0, 0.3862, 0.2725], ["Co", "2a", 0, 0.8601, 0.2434], ["Sb", "2a", 0, 0.1241, 0.4999], ["Sb", "2a", 0, 0.6277, 0.5176]], "relaxed_in": "r²SCAN", "starting_structure": "a calculated one from the Open Quantum Materials Database"}, "ground_state": {"method": "r²SCAN", "program": "dft", "energy_above_hull_meV_per_atom": 10, "magnetic_order": "none"}, "notes_on_the_results": {"notes": ["Two bands meet at the conduction bottom.", "Holes, whose edge lies at the zone-boundary point k = (0, 0.5, 0): 0.56 mₑ along a, 1.15 along c and 78 along b, with a harmonic mean of 1.13. Their density-of-states mass, with all bands and valleys, is 2.13 mₑ. At the edge's own wavevector, the next band lies 0.38 eV lower. Among the states within 0.1 eV of the edge, that vertical distance falls to about 0.15 eV.", "HSE06 puts the valence top at Γ, so the holes' masses may differ from these.", "The remaining notes are on the crystal's structure and ground state.", "The crystal lies 10 meV per atom above another structure of this formula, one from our own calculations in space group I-42d.", "Without spin–orbit coupling, a narrow gap in r²SCAN of a compound of Sb, Te, Hg or Tl can be too wide as well as too narrow."]}, "run_times": {"this_property": ["r²SCAN single point with band energies, 2 runs (12 atoms, 48 k-points): 13 s (bands at 1 k-point) and 27 s (bands at 60 k-points) on 4 vCPUs (AMD EPYC).", "r²SCAN single point with band energies, 4 runs (12 atoms, 48 k-points): from 26 s (bands at 252 k-points) to 35 s (bands at 320 k-points) on 16 vCPUs (AMD EPYC), summing to 2.0 min.", "BoltzTraP2, band interpolation and Boltzmann transport (12 atoms, 6 bands, 553 irreducible k-points): 6 s on 4 vCPUs (AMD EPYC).", "Together these used 35 vCPU-minutes."]}}